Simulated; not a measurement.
{"formula": "Sr2Au2Pb", "space_group": "Cmmm", "property": "Mössbauer parameters", "of": {"nucleus": "197Au"}, "method": {"name": "r²SCAN", "program": "dft", "known_error": "Those of linear gold(I) were 11 to 38% too small, and those of square-planar gold(III) up to 1.9 mm/s off, most of all where the measured one is near zero."}, "notes": ["Spin–orbit coupling is left out, which can move the gradients at and beside Au and Pb. In our tests it moved some heavy elements' by next to nothing, and Bi's in Bi₂Se₃ by over half.", "The line was fitted to shifts from −1.47 to +2.45 mm/s, so one outside that range may be further off."], "caution": "The crystal's structure or ground state is in some doubt; see the notes after the results.", "structure": {"cell": {"a": 4.596, "b": 15.652, "c": 3.979}, "sites": [["Sr", "4i", 0, 0.1297, 0], ["Au", "4j", 0, 0.3019, 0.5], ["Pb", "2c", 0.5, 0, 0.5]], "relaxed_in": "r²SCAN", "starting_structure": "a guess, made by putting other elements into another crystal's structure, and relaxing or resizing it with learned potentials"}, "values": {"sites": {"Au": {"isomer_shift_mm_per_s": null, "quadrupole_splitting_mm_per_s": 3.23, "Vzz_1e21_V_per_m2": 30.2, "asymmetry": 0.22, "Vzz_axis": "along c"}}}, "ground_state": {"method": "r²SCAN", "program": "dft", "energy_above_hull_meV_per_atom": 0, "magnetic_order": "none"}, "notes_on_the_results": {"notes": ["The parameters are for atoms at rest. Velocities are for the γ ray of 77.3 keV. The splitting has the sign of eQVzz, for the ground level's tabulated quadrupole moment Q of +547 mb (Stone, IAEA, INDC(NDS)-0833, 2021).", "At Au the isomer shift comes out as +5.63 mm/s.", "By Löwdin's projections in the DFT code, Au's d orbitals hold 9.71 electrons, and dxy + dx²−y² − (dxz + dyz)/2 − dz² is −0.01, with z along the axis of Vzz. These counts move charge from anions to cations, so they compare only between sites with like neighbours, and to about 0.03 electron. A positive imbalance makes Vzz more positive, but uneven p orbitals, which aren't counted, often outweigh it.", "The isomer shift is against a source in Pt, from the density at the nucleus by a straight line that is fitted to the measured shifts of 12 sites. It misses those by nearly a fifth of their range, so the shift isn't given as a value.", "The remaining notes are on the crystal's structure and ground state.", "Learned potentials relaxed some other structures of this formula and put them higher, and DFT didn't calculate them, so one may still be lower."]}, "run_times": {"this_property": ["r²SCAN single point with electric field gradients (5 atoms, 2,880 k-points): 1.8 min on 4 vCPUs (Intel Xeon).", "r²SCAN single point with electric field gradients on a coarser k-mesh as a check (5 atoms, 1,296 k-points): 38 s on 4 vCPUs (Intel Xeon).", "r²SCAN single point (5 atoms, 640 k-points): 34 s on 4 vCPUs (Intel Xeon).", "Together these used 12 vCPU-minutes."]}}